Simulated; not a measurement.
{"formula": "Ca4InGe4", "space_group": "C2/c", "property": "surface energy and work function", "of": {"face": "(1 0 0)", "terminations": ["In, with Ca at 1.42 Å beneath it as cut", "Ca, with Ge at 0.12 Å beneath it as cut"]}, "method": {"name": "r²SCAN on a slab", "program": "dft", "known_error": "In our r²SCAN tests, work functions were 0.2 eV too low on average and up to 0.7 (37 faces of 16 crystals), and five elements' mean surface energies within 21% of measurement; compounds' are untested."}, "notes": ["The surface stress is rough: in our test on one face of a metal, it went from 0.8 to 1.9 N/m with the mesh and the thickness.", "The cut breaks 16.5 Ca–In (3.42 to 3.55 Å), 8.3 Ca–Ca (3.64 to 3.82 Å), 8.3 Ca–Ge (3.24 Å) and 8.3 In–Ge (2.82 to 2.95 Å) bonds per nm², for the two new faces together.", "The slab's two sides differ, so its energy and stress are their means, and any pair of numbers is in the order of the terminations.", "The slab is bare and stoichiometric. A learned potential (PET-OMat) chose its cut and starting positions, from which r²SCAN relaxed it, with its middle held. A reconstruction may have been missed, and no other thickness was tried."], "values": {"mean_surface_energy_J_per_m2": 0.81, "work_function_eV": [4.0, 3.38], "mean_tensile_surface_stress_averaged_over_directions_N_per_m": 0.9, "outer_atoms_move_out_from_slab_middle_A": [{"In": -0.12}, {"Ca": 0.09}]}, "structure": {"cell": {"a": 18.486, "b": 5.81, "c": 8.32, "beta": 99.4}, "sites": [["Ca", "8f", 0.0777, 0.1417, 0.124], ["Ca", "8f", 0.1941, 0.3691, 0.7993], ["In", "4e", 0, 0.6543, 0.25], ["Ge", "8f", 0.0843, 0.3609, 0.4776], ["Ge", "8f", 0.1947, 0.1259, 0.4415]], "relaxed_in": "r²SCAN", "starting_structure": "a calculated one from the Materials Cloud three-dimensional crystals database, as copied in the data set Massive Atomic Diversity", "slab": {"atoms": 36, "thickness_A": 18.2, "surface_cell": {"a": 5.81, "b": 8.32, "gamma": 90.0}}}, "ground_state": {"method": "r²SCAN", "program": "dft", "energy_above_hull_meV_per_atom": 5, "magnetic_order": "none"}, "notes_on_the_results": {"notes": ["Another cut of this face gives 0.77 J/m²."]}, "run_times": {"this_property": ["The learned potential PET-OMat, first guess at the structure, which DFT may not use (18 atoms): 11 s on 4 vCPUs (Intel Xeon).", "The learned potential PET-OMat, screening and relaxations of candidate slabs, 3 runs (at most 112 atoms): from 41 s (1 face) to 5.9 min (16 faces) on 16 vCPUs (AMD EPYC), summing to 7.3 min.", "r²SCAN relaxation in a fixed cell, 5 runs (cell with vacuum): from 91 s (36 atoms, 35 k-points, 5 steps) to 4.2 min (72 atoms, 14 k-points, 6 steps) on 16 vCPUs, summing to 12 min.", "r²SCAN single point, 9 runs: from 71 s (18 atoms, 480 k-points) to 4.1 min (72 atoms, 30 k-points, cell with vacuum) on 16 vCPUs, summing to 19 min.", "Together these used 10 vCPU-hours.", "These runs were for 5 cuts of its faces together."]}}